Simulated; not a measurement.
{"formula": "LaAgTe2", "space_group": "P2/m", "property": "spin–orbit splittings at the band edges", "method": {"name": "r²SCAN with spin–orbit coupling", "program": "dft", "known_error": "In our tests on 11 semiconductors with no atom heavier than tellurium, r²SCAN's split-off energies were typically 5% under the measured ones (in Carrier and Wei, arXiv:cond-mat/0403409), while its gaps are usually too narrow, and its spin splittings have had only one test against measurement (Sakano et al., arXiv:1205.3005)."}, "notes": ["The bands, and so the gap, were made self-consistent with spin–orbit coupling, with no atom moved.", "The crystal has an inversion, which with time reversal keeps every level twofold, so no band's spins are split.", "Coordinates of k are in the reciprocal axes of the conventional cell.", "The remaining notes are on the crystal's structure and ground state.", "r²SCAN+rVV10 puts Cu's and Ag's filled d levels too high, so such a compound's gap is typically 0.6 to 1.1 eV too narrow, and can close.", "With spin–orbit coupling a gap in r²SCAN+rVV10 is usually too narrow, so it needn't be nearer the real one than the gap without."], "values": {"r²SCAN_gap_without_the_coupling_eV": 1.25, "r²SCAN_gap_with_the_coupling_eV": 1.05, "valence_top_at": "Γ", "conduction_bottom_at": "zone-boundary point k = (0.5, 0.5, −0.5)", "valence_split_off_energy_eV": 0.66, "valence_spin_splitting_meV": 0, "valence_spin_splitting_coefficient_α_eV_Å": 0, "conduction_spin_splitting_meV": 0, "conduction_spin_splitting_coefficient_α_eV_Å": 0}, "structure": {"cell": {"a": 7.242, "b": 4.625, "c": 7.984, "beta": 91.77}, "sites": [["Ag", "2m", 0.3612, 0, 0.3456], ["La", "1a", 0, 0, 0], ["La", "1f", 0, 0.5, 0.5], ["Te", "2m", 0.2483, 0, 0.6791], ["Te", "2n", 0.2538, 0.5, 0.1674]], "relaxed_in": "r²SCAN+rVV10", "starting_structure": "a calculated one, made by putting other elements into a structure from the Materials Project or the Crystallography Open Database and relaxing it with the learned potential PET-OMat"}, "ground_state": {"method": "r²SCAN+rVV10", "program": "dft", "energy_above_hull_meV_per_atom": 68, "magnetic_order": "none"}, "notes_on_the_results": {"notes": ["Without the coupling, the valence edge at Γ has three levels within 52 meV. With it, the second pair of levels there lies 36 meV lower than the first, and the third 679 meV lower. That fits one threefold level which the crystal field has split, with a split-off energy of 660 meV, though the levels' orbitals weren't examined.", "Without the coupling, the conduction edge isn't a threefold level that lies clear of the other bands, so it gets no split-off energy.", "The remaining notes are on the crystal's structure and ground state.", "Another structure of this formula, one from Alexandria in space group P2_1/c, lies 62 meV per atom below the crystal."]}, "run_times": {"this_property": ["r²SCAN single point, 2 runs (8 atoms): 9 s (48 k-points) and 20 s (144 k-points) on 4 vCPUs (AMD EPYC).", "r²SCAN single point with band energies, 2 runs (8 atoms, 48 k-points): 11 s (bands at 10 k-points) and 20 s (bands at 65 k-points) on 4 vCPUs (AMD EPYC).", "r²SCAN+SOC single point with band energies (8 atoms, 48 k-points, with a search for the band edges over many further k-points): 15 s on 16 vCPUs (AMD EPYC).", "Together these used 8.0 vCPU-minutes."]}}